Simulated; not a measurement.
{"formula": "NaGdCoWO6", "space_group": "P2_1", "property": "magnetic ordering temperature, exchange couplings and magnons", "method": {"name": "r²SCAN+U (U = 2.3 eV on Co and 3 eV on W) fit to collinear orders' energies, with a classical Monte Carlo", "program": "The DFT code and UppASD 6.0.2", "known_error": "On oxides and fluorides with a U it was mostly too low, and came within a quarter of the measured ordering temperature for 7 of 9 in our first test but only 1 of 11 in a second, where it gave 0.1 to 2 times the measured one, and it was far too high for a ferromagnetic iodide."}, "notes": ["These values belong to the calculated collinear order, which may well not be the real one, and another order would have others.", "The couplings are from the energies of collinear orders, with the relaxed crystal held. 41 runs were made, in cells of up to 40 atoms. The k-meshes have 18 to 36 points.", "The Curie–Weiss temperature is much rougher than an ordering temperature, and can have the wrong sign where couplings compete.", "With a U the couplings and magnons may still be too strong. Classical spins order too low, which can hide that in the temperature.", "The values leave out spin–orbit coupling.", "The remaining notes are on the crystal's structure and ground state.", "In our tests on oxides, the gap in r²SCAN with a U missed measured ones by 0.5 eV on average, and was about as often too wide as too narrow.", "r²SCAN+U can choose the wrong magnetic order, or give one to a crystal that really has none."], "caution": "Some of these results are doubtful; see the notes after them.", "values": {"neel_temperature_K": null}, "structure": {"cell": {"a": 5.388, "b": 5.543, "c": 7.811, "beta": 90.28}, "sites": [["Na", "2a", 0.2457, 0, 0.0008], ["Gd", "2a", 0.2637, 0.0968, 0.5004], ["Co", "2a", 0.2501, 0.5419, 0.7519], ["W", "2a", 0.2409, 0.5374, 0.2334], ["O", "2a", 0.0479, 0.2195, 0.7802], ["O", "2a", 0.074, 0.2422, 0.2137], ["O", "2a", 0.1504, 0.5061, 0.4938], ["O", "2a", 0.3313, 0.5689, 0.011], ["O", "2a", 0.4412, 0.8125, 0.312], ["O", "2a", 0.4698, 0.8403, 0.6905]], "relaxed_in": "r²SCAN+U (U = 2.3 eV on Co and 3 eV on W)", "starting_structure": "a calculated one from the Open Quantum Materials Database"}, "ground_state": {"method": "r²SCAN+U", "program": "dft", "energy_above_hull_meV_per_atom": 0, "magnetic_order": "antiferromagnetic"}, "notes_on_the_results": {"notes": ["The fit is too poor for any of the figures below to be given as a value. Such a misfit comes from couplings of more than two spins, from orbitals that are filled differently in different orders, or from longer couplings than could be fitted.", "They are fitted to E = −Σ J e·e over pairs of unit vectors, so a positive J favours parallel spins. There are 8 couplings, out to 5.5 Å, which take in those of longer bonds. Of the couplings, 3 are too small to tell from none, and taken as none. The fit has no separate term for one bond within that reach. The fit misses the energies by 0.35 meV per spin, where those energies span 2.9 meV per spin. The spins are Gd 7.0 and Co 3.0 μB, by the orders' net moments.", "The chief couplings in meV, each with the first atom's number of such neighbours and how their spins lie: Gd–Co −0.56 (1 at 3.30 Å, opposed), −0.52 (1 at 3.40 Å, parallel), −0.64 (1 at 3.65 Å, opposed); Gd–Gd −0.38 (2 at 3.76 Å, parallel); Co–Co −0.46 (2 at 5.46 Å, opposed).", "All of one atom's couplings add up to: Gd −0.08, Co +1.60 meV. In such a sum each counts as positive where it favours this order. In the model, parallel spins lie 1.7 meV per spin above this order, with the structure held.", "Cooled in UppASD, the model ends in a spiral or canted state, 0.53 meV per spin below this order. That gain is 58.1% of the cooled state's energy. In that state the Gd–Co pairs at 3.40 Å that are parallel in this order have a mean cosine of −0.98, and the Gd–Gd pairs at 3.76 Å that are parallel in this order have a mean cosine of +0.33. The gain is under twice what the fit misses its own energies by, so it doesn't show which state is really lower.", "In a classical Monte Carlo (UppASD) the cooled state orders at 4.1 K, against 7.7 K in mean field. That state isn't the collinear order that was calculated. The Curie–Weiss temperature is −7.9 K.", "With the same couplings, quantum spins that all had one S would have mean-field and Curie–Weiss temperatures (S + 1)/S times as large as these classical ones. But the model's moments differ in size, and if the real spins do too, no such factor holds."]}, "run_times": {"this_property": ["r²SCAN+U single point, 39 runs (spin-polarised): from 19 s (20 atoms, 36 k-points) to 79 s (40 atoms, 3×3×3 k-mesh) on 16 vCPUs (AMD EPYC), summing to 30 min.", "r²SCAN+U single point, 2 runs (20 atoms, 36 k-points, spin-polarised): 43 to 48 s each on 4 vCPUs (AMD EPYC).", "UppASD, classical Heisenberg Monte Carlo temperature scan with the model's ground state (8 spins and 20 couplings per cell, supercells of some thousands of spins): 37 s on 16 vCPUs (AMD EPYC).", "Together these used 8.2 vCPU-hours."]}}